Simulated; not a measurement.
{"formula": "BaMoO3", "space_group": "C222_1", "property": "effective masses", "method": {"name": "r²SCAN+U without spin–orbit coupling or phonons, as the bare bands' conductivity masses, averaged over each edge's carriers at 300 K", "program": "The DFT code and BoltzTraP2 26.3.1"}, "notes": ["A carrier's mass is the harmonic mean over directions.", "The distance to the next band is the least at one k-point, among the states within 0.1 eV of the edge.", "The moments are held in their order, which a real crystal may have lost at 300 K. Another order, even of nearly the same energy, can halve or double a heavy mass.", "Values are capped at 50 mₑ. A heavier mass is only rough, and the interpolation's noise can make it far too light.", "These masses can depend strongly on the U, and with the same U two codes differed by a quarter in one of our tests. Real carriers in such a crystal may hop as small polarons, which are left out.", "The remaining notes are on the crystal's structure and ground state.", "The gap in r²SCAN+U may be too narrow, but a U on Mo or W can also open a gap in a crystal that is really a metal.", "r²SCAN+U can choose the wrong magnetic order, or give one to a crystal that really has none.", "With a U, an order of the d orbitals can distort a crystal far more than it really does."], "caution": "Some of these results are doubtful; see the notes after them.", "structure": {"cell": {"a": 5.899, "b": 10.099, "c": 9.685}, "sites": [["Ba", "4a", 0.0025, 0, 0], ["Ba", "4b", 0, 0.6729, 0.25], ["Mo", "8c", 0.0001, 0.3361, 0.3862], ["O", "4a", 0.5036, 0, 0], ["O", "4b", 0, 0.182, 0.25], ["O", "8c", 0.2337, 0.4132, 0.2568], ["O", "8c", 0.247, 0.2509, 0.0056]], "relaxed_in": "r²SCAN+U (U = 2.7 eV on Mo)", "starting_structure": "a calculated one from the Open Quantum Materials Database"}, "values": {"electron_mass_mₑ": 14, "electron_masses_by_direction_mₑ": {"along b": 8.5, "along c": 12, "along a": "over 50"}, "electron_density_of_states_mass_mₑ": 14, "effective_density_of_conduction_states_at_300_K_per_cm3": 1.3e+21, "distance_to_the_next_conduction_band_of_its_spin_eV": 0.0, "hole_mass_mₑ": 3.1, "hole_masses_by_direction_mₑ": {"along a": 1.3, "along c": 8.5, "along b": 12}, "hole_density_of_states_mass_mₑ": 5.5, "effective_density_of_valence_states_at_300_K_per_cm3": 3.3e+20, "distance_to_the_next_valence_band_of_its_spin_eV": 0.0}, "ground_state": {"method": "r²SCAN+U", "program": "dft", "energy_above_hull_meV_per_atom": 73, "magnetic_order": "antiferromagnetic"}, "notes_on_the_results": {"notes": ["Electrons: 8.53 mₑ along b, 11.9 along c and 61 along a, with a harmonic mean of 13.8. Their density-of-states mass, with all bands and valleys, is 13.9 mₑ. At the edge's own wavevector, the next band of its spin lies 0.03 eV higher. Among the states within 0.1 eV of the edge, that vertical distance falls to zero.", "The magnetic cell is twice as large as the crystal's primitive cell. That folds the bands, so the next band can be the same one, brought from another wavevector.", "The remaining notes are on the crystal's structure and ground state.", "The crystal's relaxation began in space group P6_3/mmc with 20 atoms in the primitive cell, and didn't keep that symmetry.", "The crystal lies 73 meV per atom above another structure of this formula, one built by analogy with a form of SrMoO₃, in space group P4/mmm.", "Another structure of this formula, one from the Materials Project in space group P4/mmm, lies 54 meV per atom below the crystal.", "A U works against bonds between atoms of Mo or W, and favours moments in their place: in our tests with r²SCAN, it removed the pairs of MoO₂'s measured structure, and took the real La₂Mo₂O₇ from 9 to 67 meV per atom above the hull. This crystal has such bonds, so its energy above the hull is probably too high. Here such atoms have moments and lie near enough to bond, so those moments, the structure and any gap may be false."], "on_the_method": {"known_error": "We have no test on magnets or on bands as narrow as its electrons' and holes', whose masses depend strongly on the functional and the U, and whose real carriers often hop as small polarons."}}, "run_times": {"this_property": ["r²SCAN+U single point with band energies, 6 runs (40 atoms, 72 k-points, spin-polarised): from 92 s (bands at 32 k-points) to 6.2 min (bands at 320 k-points) on 16 vCPUs, summing to 21 min.", "BoltzTraP2, band interpolation and Boltzmann transport (40 atoms, 20 bands, 476 irreducible k-points): 6 s on 4 vCPUs (AMD EPYC).", "Together these used 5.7 vCPU-hours."]}}